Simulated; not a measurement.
{"step": "Cu(P(CH3)3)(acac)* → Cu(CH3C(O)CHC(CH2)O)(P(CH3)3)* + H*", "covered_by": "Al*, 29 in the cell, or 15.9 a nm²", "abbreviations": {"acac": "acetylacetonate, C5H7O2"}, "face": "θ-CuAl₂(001)", "about": "Part of a network of reactions for the thermal atomic layer deposition of CuAl2 on itself. The slab was cut from the crystal at rev-vdW-DF2's lattice (a = 6.044, c = 4.870 Å), and is 7.1 Å thick, with its lowest 55% of atoms held and Al outermost. In rev-vdW-DF2 it had the lowest surface energy of 29 endings of 9 low-index faces that aren't polar, each in its smallest cell, at chemical potentials midway between those of the film's equilibria with its two neighbouring solids. In rev-vdW-DF2's tests of this slab with Cl, CO and an adatom, a finer k-mesh than the energies' moved an energy of adsorption by up to 0.07 eV (5.8%), a wider cell (where the site was the same) by 0.02 eV (1.8%), and more held layers by 0.10 eV (8.0%), where the percentages are of those energies' mean size. The film is taken to be this form of the crystal, though it may grow in another, or be amorphous.", "method": "Plane-wave PAW DFT in our DFT code. rev-vdW-DF2 made the structures and vibrations, from starts that learned potentials proposed, and r²SCAN+rVV10, optB88-vdW and RPBE are single points on those structures. optB88-vdW is close kin to rev-vdW-DF2, so their agreement shows little. RPBE has no dispersion, so it binds large fragments too weakly, to the slab and to each other. A star marks what is adsorbed. Energies are electronic, with no zero-point energy unless they say so. PET-MAD ran with D3 dispersion. The slab is Al80Cu30, with its lowest 60 atoms held, in a cell of 1.83 nm² by 30 Å, with a dipole correction. Its k-mesh is 2×2 shifted for structures and 3×3 for energies, which are extrapolated from a Gaussian smearing of 0.2 eV. Each energy had a search for lower electronic states. rev-vdW-DF2's also tested for a magnet, and the other methods have spin only where it found one. In a bond or a structure the slab's atoms are marked (s) and the layer's (l), and z is from the slab's highest atom under the layer alone. Atoms count as bonded within 1.22 times the sum of their covalent radii plus 0.1 Å, and hollows of different stacking aren't told apart. Wavenumbers are with the slab held still, so by the reduced mass the stretch of a bond to one of its atoms is too low, by up to about half where that atom is much the lighter. The layer is held still too, so the stretch of a heavy atom's bond to one of its light atoms can be several times too low. The layer serves as the surface. Its atoms stay near their places in the lowest arrangement found in which all touch the slab, and none of the slab's moves by over about 1.8 Å. Each energy is taken against that layer alone. Whatever the equation names is added to the whole layer. Whether such a layer would form, or last at a process's temperature, isn't tested here. Each reactant and product is at its lowest found, in a cell of its own with the whole layer.", "the_layer_alone_in_rev-vdW-DF2": {"copies_by_their_bonds": {"Al to 4 Al and 1 Cu": 9, "Al to 2 Al": 7, "Al to 1 Al": 7, "no bond to the slab": 3, "Al to 3 Al": 2, "Al to 3 Al and 1 Cu": 1}, "contacts_of_bonding_length_between_copies": {"Al–Al": 73}}, "search": "The learned potential PET-MAD began 18 scans and 40 guesses with the bonds half made, and refined the lowest. DFT tried 3 of its lowest paths, and a lower one may exist. Moves between sites are taken to be faster than the step.", "known_errors": ["Against 15 barriers of small molecules on Ru, Rh, Ir and NiAl, derived from measurements (three are those of functionals that match molecular beams, one of them RPBE), the mean absolute error was 0.41 eV (46% of the mean size) in rev-vdW-DF2, 0.50 (55%) in r²SCAN+rVV10, 0.35 (39%) in optB88-vdW and 0.16 (18%) in RPBE. On average rev-vdW-DF2 put the 7 from the gas 0.56 eV (77%) too low, the 5 splittings on the surface 0.29 eV (31%) too low and the 3 recombinations 0.28 eV (22%) too high. In rev-vdW-DF2, 29 differences between them of over 0.2 eV (0.87 on average) were 58% off, and 86% had the right sign. So rev-vdW-DF2 missed our pass mark (0.2 eV and 25%, with differences under 50% off and 85% right in sign). RPBE met it. Trends between faces are barely tested. No measured case had a halogen, a precursor or a large ligand, or was on Mo or a silicide.", "In all 26 whole reactions that were checked against tabulated enthalpies (of metal halides, carbonyls and RuO₄), all four methods put the way from the gaseous precursor to the film too far uphill, by a mean 1.6 to 1.9 eV a molecule (47% to 57% of the mean size). Their spread doesn't show this error, and how it's shared among the steps is unknown.", "That check is of clean faces. Among spectators only two values were checked, water's binding among O on Ru and CO's barrier to burning among O on Rh (with 0.44 of a layer, against the measured 0.5), and the mean absolute error was 0.18 eV (20% of the mean size) in rev-vdW-DF2, 0.33 (37%) in r²SCAN+rVV10, 0.18 (21%) in optB88-vdW and 0.27 (30%) in RPBE. These are too few for a pass.", "A lower arrangement may exist. A fragment that is no step's reactant has seldom had such a start.", "Of 161 random states and tops on covered faces, a search twice as long from another seed found one lower by over 0.1 eV for 29 (18%), by 1.12 eV at most, and only a higher one for 25. It found one for 1 of the 2 that had none.", "In 14 random cases with no spin in the narrower cells, VASP's r²SCAN+rVV10 gave the saddles' heights over their two ends within 0.008 eV of this program's on average (1.0% of their mean size), and 0.04 eV at worst."], "outcome": "The top is a saddle that was converged on DFT's forces, with a negative curvature along its mode. DFT relaxations from its two sides gave the structures before and after it. Those could stop at 0.05 eV/Å, so either may be a shelf and no true minimum.", "top_above_the_reactants_eV": {"covered": {"rev-vdW-DF2": 1.18, "r²SCAN+rVV10": 1.27, "optB88-vdW": 1.18, "RPBE": 1.09, "range": "0.18 eV, 15% of their mean size (0.09 eV without RPBE)"}, "clean": {"r²SCAN+rVV10": 1.81, "optB88-vdW": 1.79, "RPBE": 1.77}}, "top_above_the_free_molecule_eV": {"covered": {"rev-vdW-DF2": -1.62, "r²SCAN+rVV10": -1.97, "optB88-vdW": -1.8, "RPBE": 0.35, "range": "2.32 eV, 162% of their mean size (0.35 eV without RPBE)", "signs": "differ, but only by RPBE's"}, "clean": {"r²SCAN+rVV10": -2.16, "optB88-vdW": -2.19, "RPBE": 0.01}}, "rise_of_the_top_from_the_clean_face_eV": {"r²SCAN+rVV10": 0.19, "optB88-vdW": 0.39, "RPBE": 0.34, "signs": "agree"}, "rates": {"about": "By transition-state theory, at kT/h over the highest in free energy of the top and the two sides, with no tunnelling, diffusion or count of equivalent paths. Where two fragments meet, a constant is per site, and is to be multiplied by both coverages. The adsorbate's atoms vibrate harmonically on a rigid slab, with imaginary modes and those under 50 cm⁻¹ raised to that, which understates the entropy of what is loosely bound. They leave out the layer's own vibrations and the entropy of its arrangements. The products apart have no energy here, so no rise to them is counted.", "°C": [200, 300, 400], "forward": {"rev-vdW-DF2_zero_point_change_to_the_top_eV": -0.15, "rev-vdW-DF2_prefactor_over_the_top_at_300_°C_per_s": "1.7e+13", "log10_rate_constant_per_s": {"rev-vdW-DF2": [2.2, 4.2, 5.6], "r²SCAN+rVV10": [1.3, 3.4, 4.9], "optB88-vdW": [2.3, 4.2, 5.6], "RPBE": [3.1, 4.9, 6.2], "range": [1.8, 1.5, 1.3], "range_without_RPBE": [1.0, 0.8, 0.7]}}, "from_the_gas": {"about": "Of an ideal gas that is trapped at every collision, and then either leaves or takes this step, on 15 sites a nm².", "collisions_per_site_and_s_at_10_Pa": [5200.0, 4700.0, 4400.0], "log10_chance_per_collision": {"rev-vdW-DF2": [0.0, 0.0, 0.0], "r²SCAN+rVV10": [0.0, 0.0, 0.0], "optB88-vdW": [0.0, 0.0, 0.0], "RPBE": [-9.4, -8.9, -8.5], "range": [9.4, 8.9, 8.5], "range_without_RPBE": [0.0, 0.0, 0.0]}}}, "in_rev-vdW-DF2": {"apart": {"Cu(P(CH3)3)(acac)*": "Cu to 3 Al; O to 1 Al (×2); C to 1 Al"}, "along_the_path": {"before": {"eV_against_the_top_on_the_structures_mesh": -0.9, "parting_C2–H5_Å": 1.1, "bonded": "Cu to 4 Al; C to 1 Al; O to 1 Al (×2)"}, "top": {"eV_against_the_top_on_the_structures_mesh": 0.0, "parting_C2–H5_Å": 1.61, "bonded": "Cu to 4 Al; H to 1 Al; O to 1 Al (×2)"}, "after": {"eV_against_the_top_on_the_structures_mesh": -0.51, "parting_C2–H5_Å": 3.07, "bonded": "Cu to 4 Al; H to 1 Al; O to 1 Al (×2)"}}, "at_the_top": {"bonds_to_the_slab_Å": {"Cu1–Al(l)": [2.42, 2.52, 2.56, 2.91], "H5–Al(l)": [1.74], "O7–Al(l)": [1.85], "O15–Al(l)": [1.76]}, "own_bonds_Å": {"C2–C6": 1.39, "Cu1–O7": 2.14, "C6–O7": 1.36, "C6–C8": 1.43, "C8–C10": 1.38, "C10–C11": 1.5, "C10–O15": 1.32, "Cu1–P20": 2.28, "C16–P20": 1.83, "P20–C21": 1.83, "P20–C25": 1.83}, "bader_charge_e": -2.38, "bader_charges_e": {"Cu1": -0.57, "C2": -0.06, "C6": 0.54, "O7": -1.34, "C8": -0.04, "C10": 0.63, "C11": 0.01, "O15": -1.41, "C16": -0.54, "P20": 1.54, "C21": -0.53, "C25": -0.53}, "work_function_eV": {"the_layer_alone": 4.29, "with_it": 3.42}, "wavenumbers_cm-1": "882i 33 48 58 63 78 79 90 96 127 136 150 167 179 182 194 195 198 205 222 238 247 249 261 321 331 385 438 501 520 583 640 646 698 709 711 766 770 803 821 826 903 932 933 937 948 971 1000 1006 1019 1124 1181 1262 1265 1285 1292 1326 1346 1372 1392 1397 1405 1405 1409 1412 1419 1425 1497 1557 2892 2929 2936 2944 2944 3007 3013 3022 3025 3029 3033 3046 3047 3074 3126", "structure_Å": "Cu1 0.00 0.00 3.89; C2 -3.50 -1.08 5.82; H3 -4.06 -0.84 6.73; H4 -3.19 -2.11 5.69; H5 -4.72 -1.26 4.79; C6 -2.79 -0.07 5.19; O7 -2.09 -0.41 4.07; C8 -2.92 1.31 5.55; H9 -3.34 1.48 6.54; C10 -2.63 2.45 4.83; C11 -2.80 3.80 5.45; H12 -3.54 4.39 4.88; H13 -1.85 4.36 5.39; H14 -3.12 3.74 6.50; O15 -2.22 2.48 3.58; C16 2.46 0.14 6.36; H17 2.70 0.40 7.40; H18 3.08 0.75 5.68; H19 2.70 -0.91 6.18; P20 0.69 0.46 6.02; C21 0.52 2.20 6.55; H22 1.03 2.85 5.83; H23 -0.54 2.47 6.58; H24 0.96 2.35 7.55; C25 -0.11 -0.48 7.38; H26 0.32 -0.19 8.35; H27 -1.19 -0.30 7.38; H28 0.06 -1.56 7.22; Al(l) -1.24 2.01 2.20; Al(l) 1.39 1.36 2.45; Al(l) -0.22 -0.53 1.39; Al(l) 1.91 -1.40 3.00; Al(l) -5.19 -1.46 3.13; Al(l) -2.59 -1.13 2.44"}}, "notes": ["Cu(P(CH3)3)(acac)* is bound differently on the clean face (Cu to 3 Al; O to 1 Al; C to 1 Al; O to 2 Al), so the two faces' values are of unlike states."], "doubts": ["Some of these results are doubtful; see the notes after them."], "notes_on_the_results": {"doubts": ["In rev-vdW-DF2 1 of 4 starts of Cu(P(CH3)3)(acac)* didn't stay as they were. The lowest of those became Cu(P(CH3)3)* + acac*, 0.68 eV below the given state, which may be short-lived.", "The top moves distant atoms of the slab or the layer by up to 1.0 Å, so its energy may include a change of the face itself."]}, "run_times": ["a search for a fragment's layers with the learned potential PET-MAD (140 atoms): 4,751 s on 16 vCPUs (AMD EPYC).", "anneals by molecular dynamics, and relaxations with a learned potential, and not DFT (139 atoms): 157 s on one shared H100.", "relaxations with a learned potential, and not DFT (139 atoms): 3 s on one shared H100.", "rev-vdW-DF2 relaxation of a slab in our DFT code, 5 runs (139 atoms): 76 to 296 s each on 16 vCPUs (AMD EPYC, Intel Xeon).", "rev-vdW-DF2 single point on a slab in our DFT code, with a search for lower electronic states, 2 runs (139 atoms): 48 to 547 s each on 16 vCPUs (AMD EPYC, Intel Xeon).", "a search for a fragment's poses with the learned potential PET-MAD (167 atoms): 3,039 s on 16 vCPUs (AMD EPYC).", "a search for a step's saddles with the learned potential PET-MAD, 2 runs (167 atoms): 3,611 to 3,692 s each on 16 vCPUs (AMD EPYC).", "rev-vdW-DF2 search for a saddle and its ends in our DFT code, with the learned potential PET-MAD choosing the steps (167 atoms): 2,288 s on 16 vCPUs (AMD EPYC).", "a run of our DFT code that needed more memory, 2 runs (139 to 167 atoms): 339 to 433 s each on 16 vCPUs (Intel Xeon).", "rev-vdW-DF2 single point on a slab in our DFT code, with a search for lower electronic states, 2 runs (139 to 167 atoms): 211 to 228 s each on 32 vCPUs (AMD EPYC, Intel Xeon).", "r²SCAN+rVV10 single point on a slab in our DFT code, with a search for lower electronic states, 2 runs (139 to 167 atoms): 388 to 438 s each on 16 vCPUs (Intel Xeon).", "optB88-vdW single point on a slab in our DFT code, with a search for lower electronic states, 2 runs (139 to 167 atoms): 80 to 95 s each on 16 vCPUs (AMD EPYC).", "RPBE single point on a slab in our DFT code, with a search for lower electronic states, 2 runs (139 to 167 atoms): 186 to 219 s each on 16 vCPUs (Intel Xeon).", "rev-vdW-DF2 force constants of an adsorbate by finite differences in our DFT code, 5 runs (167 atoms): 1,207 to 2,277 s each on 16 vCPUs (AMD EPYC, Intel Xeon)."]}